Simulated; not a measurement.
{"formula": "C5HBrClN3S", "space_group": "P2_1/c", "property": "Bader charges", "method": {"name": "r²SCAN+rVV10, with Bader's analysis of the density", "program": "our DFT code", "known_error": "In our tests on over 100 crystals, our DFT code's and VASP's mean charges of an element differed by 0.01 e in the median, and by about 0.3 e at most, in perchlorates, where our DFT code's match a calculation with all the electrons."}, "notes": ["Sites are numbered by element in the order of the structure's list, and are given only where an element's atoms differ by 0.05 e or more.", "A Bader charge is not an oxidation state: in a salt it's usually smaller, and in an alloy it also counts how the atoms share the space.", "Our own script averages the atoms' charges, and gives any maximum of the density on a bond between two like atoms of a non-metal or metalloid to those atoms.", "The remaining notes are on the crystal's structure and ground state.", "In a crystal of molecules, the gap in r²SCAN+rVV10 was typically 35 to 45% narrower than by G₀W₀ in our tests."], "values": {"mean_charges_e": {"C": 0.49, "H": 0.13, "N": -1.31, "S": 1.54, "Br": -0.01, "Cl": -0.2}, "charges_of_unlike_sites_e": {"C1": 0.54, "C2": -0.08, "C3": 0.83, "C4": 0.57, "C5": 0.58, "N1": -1.27, "N2": -1.32, "N3": -1.33}, "mean_basin_volumes_Å3": {"C": 8.2, "H": 5.5, "N": 15.3, "S": 20.5, "Br": 35.9, "Cl": 29.9}}, "structure": {"cell": {"a": 3.902, "b": 17.115, "c": 10.733, "beta": 89.94}, "sites": [["C", "4e", 0.0053, 0.1966, 0.2007], ["C", "4e", 0.0923, 0.1263, 0.2537], ["C", "4e", 0.2764, 0.2296, 0.8502], ["C", "4e", 0.281, 0.1279, 0.3657], ["C", "4e", 0.3793, 0.2023, 0.4154], ["H", "4e", 0.1462, 0.699, 0.3837], ["N", "4e", 0.0946, 0.2328, 0.7493], ["N", "4e", 0.385, 0.0679, 0.436], ["N", "4e", 0.443, 0.6969, 0.9786], ["S", "4e", 0.4144, 0.6053, 0.9463], ["Br", "4e", 0.0398, 0.5307, 0.317], ["Cl", "4e", 0.4002, 0.1398, 0.9085]], "relaxed_in": "r²SCAN+rVV10", "starting_structure": "a measured one from the Crystallography Open Database"}, "ground_state": {"method": "r²SCAN+rVV10", "program": "our DFT code", "energy_above_hull_meV_per_atom": 279, "magnetic_order": "none"}, "run_times": {"this_property": ["Our DFT code, r²SCAN+rVV10 single point with Bader charges (48 atoms, 60 k-points): 34 s on 16 vCPUs (AMD EPYC)."]}}